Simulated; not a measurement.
{"series": "On fluorides and fluorinated surfaces, a metal atom takes 3 Me₂amd in exchange for the surface's halide", "what_changes": "the surface", "about": "These values are gathered from the members' own records, and the series may have further members that aren't given here. A pair of members is compared in the methods that have both. The methods disagree on it if two put it in opposite orders, each by more than any stated margin, and it's otherwise too close to tell if one is within that margin. Signs are counted likewise. A percentage is null where the mean size is within the margin. Agreement between methods doesn't show that they're right.", "quantities": [{"quantity": "the energy to take up the last ligand from its acid, in eV", "methods_and_checks": ["A model of a step in thermal atomic layer etching. Materials and reagents are varied systematically, so this pair needn't be a known or workable etch. Each value is the energy of its equation's right side less the left, so a large positive one is a very unfavourable step. What isn't in square brackets is a gas. Each gas is the one written molecule, though some would condense or form dimers, as those of Al and Ga do strongly. Plane-wave PAW DFT, with no zero-point terms. Learned potentials proposed the structures, r²SCAN+rVV10 converged them, and any other method is a single point on those. RPBE has no dispersion term, so can put a state that dispersion binds, as it does a large adsorbed molecule, far too high. This sort missed our check against the temperatures at which chlorosilanes and TiCl₄ begin to etch fluoride powders, which tests only an order. Over 17 cases, the energy of an atom's whole removal from one flat face in r²SCAN+rVV10 put 28 of 38 like pairs (74%) in the measured order, where the mark was 75% and chance gives 50%. Those cases rest on seven slabs, and no other ligand or sort of surface was tested. With two or more ligands on the atom, one search alone can miss a far lower form. "], "members": [{"member": "GaF₃(01-12) at its fivefold site", "note": "[Ga with 2 Me₂amd] + H(Me₂amd) → [Ga with 3 Me₂amd] + HF. With 3 Me₂amd, the Ga atom has moved 2.2 Å from its site, and is already partly removed. Me₂amd is N,N'-dimethylacetamidinate. By a learned potential, the surface with 3 Me₂amd on its Ga atom and 3 F fewer is metastable by about 3.5 eV.", "r²SCAN+rVV10": 0.8, "HSE06-D3(BJ)": 0.56, "rev-vdW-DF2": 0.53, "ωB97M-V": 0.72}, {"member": "GaF₃(01-12) at its sixfold site", "note": "[Ga with 2 Me₂amd] + H(Me₂amd) → [Ga with 3 Me₂amd] + HF. With 3 Me₂amd, the Ga atom has moved 2.9 Å from its site, and is already partly removed. Me₂amd is N,N'-dimethylacetamidinate. By a learned potential, the surface with 2 Me₂amd on its Ga atom and 2 F fewer is metastable by about 1.7 eV.", "r²SCAN+rVV10": 0.56, "HSE06-D3(BJ)": 0.47, "rev-vdW-DF2": 0.47, "RPBE": 1.52, "ωB97M-V": 0.47}, {"member": "GaN(0001), with three F for every four top Ga atoms", "note": "[Ga with 2 Me₂amd] + H(Me₂amd) → [Ga with 3 Me₂amd] + HF. With 2 Me₂amd, the Ga atom has moved 5.2 Å from its site, and is already partly removed, with no bond left to the N of the crystal. With 3 Me₂amd, the Ga atom has moved 5.4 Å from its site, and is already partly removed, with no bond left to the N of the crystal. Me₂amd is N,N'-dimethylacetamidinate. By a learned potential, the surface with 3 Me₂amd on its Ga atom and 3 F fewer is metastable by about 3.8 eV. Its own record lists a doubt.", "HSE06-D3(BJ)": -0.27, "rev-vdW-DF2": -0.2, "ωB97M-V": -0.3}, {"member": "HfF₄(-111)", "note": "[Hf with 2 Me₂amd] + H(Me₂amd) → [Hf with 3 Me₂amd] + HF. Me₂amd is N,N'-dimethylacetamidinate. By a learned potential, the surface with 3 Me₂amd on its Hf atom and 3 F fewer is metastable by about 1.7 eV. This slab ends otherwise than ZrF₄'s of the same face, with two terminal F on the site for one, so their difference isn't the element's.", "r²SCAN+rVV10": 1.27, "HSE06-D3(BJ)": 1.25, "rev-vdW-DF2": 1.24, "RPBE": 2.33, "ωB97M-V": 1.23}, {"member": "HfF₄(100)", "note": "[Hf with 2 Me₂amd] + H(Me₂amd) → [Hf with 3 Me₂amd] + HF. Me₂amd is N,N'-dimethylacetamidinate. By a learned potential, the surface with 3 Me₂amd on its Hf atom and 3 F fewer is metastable by about 0.7 eV.", "r²SCAN+rVV10": 1.0, "HSE06-D3(BJ)": 1.05, "ωB97M-V": 0.83}, {"member": "HfF₄(100) with one added HfF₄ unit", "note": "[Hf with 2 Me₂amd] + H(Me₂amd) → [Hf with 3 Me₂amd] + HF. It starts from a rebuilt surface, 0.09 eV below the prepared one in r²SCAN+rVV10, in which the Hf atom has 6 F as neighbours. HSE06-D3(BJ), rev-vdW-DF2 and above all RPBE put the prepared surface below the rebuilt one, which shifts their values wherever only one side is rebuilt. With 3 Me₂amd, the Hf atom has moved 2.3 Å from its place in the rebuilt surface, and is already partly removed. Me₂amd is N,N'-dimethylacetamidinate.", "r²SCAN+rVV10": 0.34, "HSE06-D3(BJ)": 0.29, "rev-vdW-DF2": 0.39, "RPBE": 1.34, "ωB97M-V": 0.2}, {"member": "InF₃(01-12)", "note": "[In with 2 Me₂amd] + H(Me₂amd) → [In with 3 Me₂amd] + HF. With 2 Me₂amd, 2 of the surface's own F have gone to new sites, and that state's energy includes this, on which the methods can differ much. With 3 Me₂amd, the In atom has moved 2.1 Å from its site, and is already partly removed. Me₂amd is N,N'-dimethylacetamidinate. By a learned potential, the surface with 2 Me₂amd on its In atom and 2 F fewer is metastable by about 1.2 eV. Its own record lists a doubt.", "r²SCAN+rVV10": 0.45, "HSE06-D3(BJ)": 0.24, "rev-vdW-DF2": 0.28, "RPBE": 0.95}, {"member": "LaF₃(0001)", "note": "[La with 2 Me₂amd] + H(Me₂amd) → [La with 3 Me₂amd] + HF. With 3 Me₂amd, a ligand is mainly bonded to a neighbouring La atom. Me₂amd is N,N'-dimethylacetamidinate. By a learned potential, the surface with 3 Me₂amd on its La atom and 3 F fewer is metastable by about 1.2 eV. Its own record lists a doubt.", "r²SCAN+rVV10": 2.14, "HSE06-D3(BJ)": 1.98, "rev-vdW-DF2": 2.06, "RPBE": 3.23, "ωB97M-V": 2.12}, {"member": "ScF₃(100) at its fivefold site", "note": "[Sc with 2 Me₂amd] + H(Me₂amd) → [Sc with 3 Me₂amd] + HF. With 3 Me₂amd, the Sc atom has moved 3.4 Å from its site, and is already partly removed. Me₂amd is N,N'-dimethylacetamidinate. By a learned potential, the surface with 3 Me₂amd on its Sc atom and 3 F fewer is metastable by about 1.3 eV. Its own record lists a doubt.", "r²SCAN+rVV10": 0.75, "HSE06-D3(BJ)": 1.17, "rev-vdW-DF2": 0.94, "ωB97M-V": 0.8}, {"member": "ScF₃(100) at its sixfold site", "note": "[Sc with 2 Me₂amd] + H(Me₂amd) → [Sc with 3 Me₂amd] + HF. With 3 Me₂amd, the Sc atom has moved 3.0 Å from its site, and is already partly removed. Me₂amd is N,N'-dimethylacetamidinate. By a learned potential, the surface with 3 Me₂amd on its Sc atom and 3 F fewer is metastable by about 1.4 eV. Its own record lists a doubt.", "rev-vdW-DF2": 1.36, "RPBE": 2.19, "ωB97M-V": 1.5}, {"member": "SnF₄(001)", "note": "[Sn with 2 Me₂amd] + H(Me₂amd) → [Sn with 3 Me₂amd] + HF. With 2 Me₂amd, the Sn atom has moved 2.1 Å from its site, and is already partly removed. With 3 Me₂amd, the Sn atom has moved 3.1 Å from its site, and is already partly removed. Me₂amd is N,N'-dimethylacetamidinate.", "r²SCAN+rVV10": 0.38, "HSE06-D3(BJ)": 0.27, "rev-vdW-DF2": 0.25, "RPBE": 1.23}, {"member": "YF₃(010)", "note": "[Y with 2 Me₂amd] + H(Me₂amd) → [Y with 3 Me₂amd] + HF. With 3 Me₂amd, the Y atom has moved 2.6 Å from its site, and is already partly removed. Me₂amd is N,N'-dimethylacetamidinate. By a learned potential, the surface with 3 Me₂amd on its Y atom and 3 F fewer is metastable by about 1.6 eV.", "r²SCAN+rVV10": 2.53, "HSE06-D3(BJ)": 2.23, "rev-vdW-DF2": 2.24, "RPBE": 2.3, "ωB97M-V": 2.55}, {"member": "amorphous AlF₃", "note": "[Al with 2 Me₂amd] + H(Me₂amd) → [Al with 3 Me₂amd] + HF. With 2 Me₂amd, 1 of the surface's own F has gone to a new site, and that state's energy includes this, on which the methods can differ much. With 3 Me₂amd, the Al atom has moved 3.0 Å from its site, and is already partly removed. Me₂amd is N,N'-dimethylacetamidinate. By a learned potential, the surface with 3 Me₂amd on its Al atom and 3 F fewer is metastable by about 1.2 eV. Its own record lists a doubt.", "r²SCAN+rVV10": 1.5, "rev-vdW-DF2": 1.3, "RPBE": 1.81, "ωB97M-V": 1.34}, {"member": "amorphous AlOF", "note": "[Al with 2 Me₂amd] + H(Me₂amd) → [Al with 3 Me₂amd] + HF. It starts from a rebuilt surface, 0.21 eV below the prepared one in r²SCAN+rVV10, in which the Al atom has 4 F and 2 O as neighbours. An O and an F have also traded sites about 5 Å from that atom, which gives 0.05 eV of that gain. With 2 Me₂amd, 1 of the surface's own O has changed site. That state's energy includes this, on which the methods can differ much. With 3 Me₂amd, 1 of the surface's own O has changed site. That state's energy includes this, on which the methods can differ much. With 3 Me₂amd, the Al atom has moved 5.3 Å from its place in the rebuilt surface, and is already partly removed. Me₂amd is N,N'-dimethylacetamidinate. By a learned potential, the surface with 3 Me₂amd on its Al atom and 3 F fewer is metastable by about 1.3 eV. Its own record lists a doubt.", "HSE06-D3(BJ)": 1.5, "rev-vdW-DF2": 1.52, "RPBE": 1.43, "ωB97M-V": 1.7}, {"member": "amorphous Al₂O₃ with 7.2 F per nm²", "note": "[Al with 2 Me₂amd] + H(Me₂amd) → [Al with 3 Me₂amd] + HF. With 2 Me₂amd, the Al atom has moved 2.9 Å from its site. With 3 Me₂amd, the Al atom has moved 2.4 Å from its site, and is already partly removed. Me₂amd is N,N'-dimethylacetamidinate. The whole face can rebuild to a lower form. Its own record lists a doubt.", "r²SCAN+rVV10": 1.53, "HSE06-D3(BJ)": 1.26, "rev-vdW-DF2": 1.44, "RPBE": 2.34, "ωB97M-V": 1.52}, {"member": "amorphous GaF₃", "note": "[Ga with 2 Me₂amd] + H(Me₂amd) → [Ga with 3 Me₂amd] + HF. With 3 Me₂amd, the Ga atom has moved 3.9 Å from its site, and is already partly removed. Me₂amd is N,N'-dimethylacetamidinate. By a learned potential, the surface with 3 Me₂amd on its Ga atom and 3 F fewer is metastable by about 0.8 eV. Its own record lists a doubt.", "r²SCAN+rVV10": 0.28, "HSE06-D3(BJ)": 0.26, "rev-vdW-DF2": 0.04, "RPBE": 0.55}, {"member": "amorphous HfF₄", "note": "[Hf with 2 Me₂amd] + H(Me₂amd) → [Hf with 3 Me₂amd] + HF. With 3 Me₂amd, the Hf atom has moved 3.3 Å from its site, and is already partly removed. Me₂amd is N,N'-dimethylacetamidinate. By a learned potential, the surface with 3 Me₂amd on its Hf atom and 3 F fewer is metastable by about 0.9 eV. Its own record lists a doubt.", "HSE06-D3(BJ)": 0.92, "rev-vdW-DF2": 0.78, "RPBE": 0.67, "ωB97M-V": 1.0}, {"member": "amorphous HfO₂ with 6.7 F per nm²", "note": "[Hf with 2 Me₂amd] + H(Me₂amd) → [Hf with 3 Me₂amd] + HF. It starts from a rebuilt surface, 0.21 eV below the prepared one in r²SCAN+rVV10, in which the Hf atom has 5 F and 1 O as neighbours. An O and an F beside that atom have traded sites. With 3 Me₂amd, 1 of the surface's own O has changed site. That state's energy includes this, on which the methods can differ much. Me₂amd is N,N'-dimethylacetamidinate. The whole face can rebuild to a lower form. Its own record lists a doubt.", "r²SCAN+rVV10": 0.43, "rev-vdW-DF2": 0.44, "ωB97M-V": 0.31}, {"member": "fluorinated anatase TiO₂(101), with 10.3 F per nm²", "note": "[Ti with 2 Me₂amd] + H(Me₂amd) → [Ti with 3 Me₂amd] + HF. With 2 Me₂amd, a ligand is mainly bonded to a neighbouring Ti atom. With 3 Me₂amd, 1 of the surface's own O has changed site. That state's energy includes this, on which the methods can differ much. With 3 Me₂amd, the Ti atom has moved 4.1 Å from its site, and is already partly removed. Me₂amd is N,N'-dimethylacetamidinate. By a learned potential, the surface with 3 Me₂amd on its Ti atom and 3 F fewer is metastable by about 0.5 eV. Its own record lists a doubt.", "r²SCAN+rVV10": 1.19, "HSE06-D3(BJ)": 0.96, "rev-vdW-DF2": 1.01, "RPBE": 1.61, "ωB97M-V": 1.01}, {"member": "fluorinated bixbyite In₂O₃(111), with 3.4 F per nm²", "note": "[In with 2 Me₂amd] + H(Me₂amd) → [In with 3 Me₂amd] + HF. With 2 Me₂amd, 1 of the surface's own F has gone to a new site, and that state's energy includes this, on which the methods can differ much. With 3 Me₂amd, the In atom has moved 6.2 Å from its site, and is already partly removed. Me₂amd is N,N'-dimethylacetamidinate. By a learned potential, the surface with 3 Me₂amd on its In atom and 3 F fewer is metastable by about 2.4 eV.", "r²SCAN+rVV10": 1.8, "HSE06-D3(BJ)": 1.71, "rev-vdW-DF2": 1.46, "RPBE": 2.03, "ωB97M-V": 1.83}, {"member": "fluorinated monoclinic HfO₂(-111), with 18.3 F per nm²", "note": "[Hf with 2 Me₂amd] + H(Me₂amd) → [Hf with 3 Me₂amd] + HF. It starts from a rebuilt surface, 1.19 eV below the prepared one in r²SCAN+rVV10, in which the Hf atom has already come out onto the surface, 6.3 Å from its site, and has 6 F as neighbours. An O and an F have also traded sites 8 Å from that atom, which gives 0.2 eV of that gain. With 2 Me₂amd, 1 of the surface's own O has changed site. That state's energy includes this, on which the methods can differ much. With 3 Me₂amd, 1 of the surface's own O has changed site. That state's energy includes this, on which the methods can differ much. Me₂amd is N,N'-dimethylacetamidinate. The whole face can rebuild to a lower form. Its own record lists a doubt.", "r²SCAN+rVV10": 0.49, "rev-vdW-DF2": 0.6, "RPBE": 2.11, "ωB97M-V": 0.33}, {"member": "fluorinated monoclinic ZrO₂(-111), with 18.0 F per nm²", "note": "[Zr with 2 Me₂amd] + H(Me₂amd) → [Zr with 3 Me₂amd] + HF. It starts from a rebuilt surface, 0.85 eV below the prepared one in r²SCAN+rVV10, in which the Zr atom has already come out onto the surface, 6.4 Å from its site, and has 6 F as neighbours. An O and an F have also traded sites 8 Å from that atom, which gives 0.2 eV of that gain. With 2 Me₂amd, 1 of the surface's own O has changed site. That state's energy includes this, on which the methods can differ much. With 3 Me₂amd, 1 of the surface's own O has changed site. That state's energy includes this, on which the methods can differ much. Me₂amd is N,N'-dimethylacetamidinate. The whole face can rebuild to a lower form. Its own record lists a doubt.", "r²SCAN+rVV10": 0.5, "HSE06-D3(BJ)": 0.49, "rev-vdW-DF2": 0.59, "RPBE": 2.04, "ωB97M-V": 0.35}, {"member": "fluorinated rutile SnO₂(110), with 9.3 F per nm²", "note": "[Sn with 2 Me₂amd] + H(Me₂amd) → [Sn with 3 Me₂amd] + HF. With 2 Me₂amd, 2 of the surface's own O have changed site. That state's energy includes this, on which the methods can differ much. With 2 Me₂amd, the Sn atom has moved 2.2 Å from its site, and is already partly removed. With 3 Me₂amd, 2 of the surface's own O have changed site. That state's energy includes this, on which the methods can differ much. With 3 Me₂amd, the Sn atom has moved 4.2 Å from its site, and is already partly removed. Me₂amd is N,N'-dimethylacetamidinate. By a learned potential, the surface with 3 Me₂amd on its Sn atom and 3 F fewer is metastable by about 1.9 eV. Its own record lists a doubt.", "r²SCAN+rVV10": 1.23, "HSE06-D3(BJ)": 1.12, "rev-vdW-DF2": 1.07, "RPBE": 1.85}, {"member": "fluorinated α-Al₂O₃(0001), with 10.2 F per nm²", "note": "[Al with 2 Me₂amd] + H(Me₂amd) → [Al with 3 Me₂amd] + HF. It starts from a rebuilt surface, 0.97 eV below the prepared one in r²SCAN+rVV10, in which the Al atom has moved 5.5 Å and has 3 F and 3 O as neighbours. Me₂amd is N,N'-dimethylacetamidinate. By a learned potential, the surface with 3 Me₂amd on its Al atom and 3 F fewer is metastable by about 0.5 eV. Its own record lists a doubt.", "r²SCAN+rVV10": 1.23, "HSE06-D3(BJ)": 1.14, "rev-vdW-DF2": 1.24, "RPBE": 2.59, "ωB97M-V": 1.12}, {"member": "fluorinated α-Al₂O₃(0001), with 15.3 F per nm²", "note": "[Al with 2 Me₂amd] + H(Me₂amd) → [Al with 3 Me₂amd] + HF. With 2 Me₂amd, the Al atom has moved 3.0 Å from its site, and is already partly removed. With 3 Me₂amd, the Al atom has moved 5.2 Å from its site, and is already partly removed. Me₂amd is N,N'-dimethylacetamidinate. Its own record lists a doubt.", "r²SCAN+rVV10": 1.61, "HSE06-D3(BJ)": 1.57, "rev-vdW-DF2": 1.55, "ωB97M-V": 1.46}, {"member": "fluorinated β-Ga₂O₃(010), with 11.6 F per nm²", "note": "[Ga with 2 Me₂amd] + H(Me₂amd) → [Ga with 3 Me₂amd] + HF. On the surface GaC₁₂H₂₇N₆ is held as a cation, with a Bader charge of +0.5. With 3 Me₂amd, the Ga atom has moved 3.4 Å from its site, and is already partly removed. Me₂amd is N,N'-dimethylacetamidinate. By a learned potential, the surface with 3 Me₂amd on its Ga atom and 3 F fewer is metastable by about 1.1 eV. The whole face can rebuild to a lower form. Its own record lists a doubt.", "r²SCAN+rVV10": 0.96, "HSE06-D3(BJ)": 0.52, "rev-vdW-DF2": 0.54, "RPBE": 0.44, "ωB97M-V": 0.88}, {"member": "α-AlF₃(01-12) at its fivefold site", "note": "[Al with 2 Me₂amd] + H(Me₂amd) → [Al with 3 Me₂amd] + HF. With 3 Me₂amd, the Al atom has moved 2.1 Å from its site, and is already partly removed. Me₂amd is N,N'-dimethylacetamidinate. By a learned potential, the surface with 2 Me₂amd on its Al atom and 2 F fewer is metastable by about 2.5 eV.", "rev-vdW-DF2": 0.88, "ωB97M-V": 1.04}, {"member": "α-AlF₃(01-12) at its sixfold site", "note": "[Al with 2 Me₂amd] + H(Me₂amd) → [Al with 3 Me₂amd] + HF. Me₂amd is N,N'-dimethylacetamidinate. By a learned potential, the surface with 2 Me₂amd on its Al atom and 2 F fewer is metastable by about 2.3 eV.", "r²SCAN+rVV10": 1.37, "HSE06-D3(BJ)": 1.17, "rev-vdW-DF2": 1.23, "ωB97M-V": 1.33}, {"member": "α-AlF₃(01-12) with one added AlF₃ unit", "note": "[Al with 2 Me₂amd] + H(Me₂amd) → [Al with 3 Me₂amd] + HF. With 3 Me₂amd, the Al atom has moved 2.1 Å from its site. Me₂amd is N,N'-dimethylacetamidinate. By a learned potential, the surface with 3 Me₂amd on its Al atom and 3 F fewer is metastable by about 1.5 eV.", "r²SCAN+rVV10": 1.01, "HSE06-D3(BJ)": 1.05, "rev-vdW-DF2": 1.08, "ωB97M-V": 0.87}, {"member": "α-AlF₃(11-20)", "note": "[Al with 2 Me₂amd] + H(Me₂amd) → [Al with 3 Me₂amd] + HF. Me₂amd is N,N'-dimethylacetamidinate. By a learned potential, the surface with 3 Me₂amd on its Al atom and 3 F fewer is metastable by about 1.8 eV.", "r²SCAN+rVV10": 1.57, "rev-vdW-DF2": 1.66, "RPBE": 3.19}, {"member": "β-ZrF₄(-111)", "note": "[Zr with 2 Me₂amd] + H(Me₂amd) → [Zr with 3 Me₂amd] + HF. With 2 Me₂amd, the Zr atom has moved 3.3 Å from its site, and is already partly removed. With 3 Me₂amd, the Zr atom has moved 3.2 Å from its site, and is already partly removed. Me₂amd is N,N'-dimethylacetamidinate.", "r²SCAN+rVV10": 0.35, "HSE06-D3(BJ)": 0.31, "rev-vdW-DF2": 0.37, "ωB97M-V": 0.25}, {"member": "β-ZrF₄(100)", "note": "[Zr with 2 Me₂amd] + H(Me₂amd) → [Zr with 3 Me₂amd] + HF. Me₂amd is N,N'-dimethylacetamidinate. By a learned potential, the surface with 3 Me₂amd on its Zr atom and 3 F fewer is metastable by about 0.3 eV.", "r²SCAN+rVV10": 0.99, "ωB97M-V": 0.88}, {"member": "β-ZrF₄(100) with one added ZrF₄ unit", "note": "[Zr with 2 Me₂amd] + H(Me₂amd) → [Zr with 3 Me₂amd] + HF. It starts from a rebuilt surface, 0.06 eV below the prepared one in r²SCAN+rVV10, in which the Zr atom has 6 F as neighbours. HSE06-D3(BJ), rev-vdW-DF2 and above all RPBE put the prepared surface below the rebuilt one, which shifts their values wherever only one side is rebuilt. With 2 Me₂amd, the Zr atom has moved 2.1 Å from its place in the rebuilt surface, and is already partly removed. With 3 Me₂amd, the Zr atom has moved 2.3 Å from its place in the rebuilt surface, and is already partly removed. Me₂amd is N,N'-dimethylacetamidinate.", "r²SCAN+rVV10": 0.31, "HSE06-D3(BJ)": 0.26, "rev-vdW-DF2": 0.34, "RPBE": 1.22, "ωB97M-V": 0.2}]}, {"quantity": "the energy for the atom to leave with its ligands, in eV", "methods_and_checks": ["A model of a step in thermal atomic layer etching. Materials and reagents are varied systematically, so this pair needn't be a known or workable etch. Each value is the energy of its equation's right side less the left, so a large positive one is a very unfavourable step. What isn't in square brackets is a gas. Each gas is the one written molecule, though some would condense or form dimers, as those of Al and Ga do strongly. Plane-wave PAW DFT, with no zero-point terms. Learned potentials proposed the structures, r²SCAN+rVV10 converged them, and any other method is a single point on those. RPBE has no dispersion term, so can put a state that dispersion binds, as it does a large adsorbed molecule, far too high. This sort missed our check against the temperatures at which chlorosilanes and TiCl₄ begin to etch fluoride powders, which tests only an order. Over 17 cases, the energy of an atom's whole removal from one flat face in r²SCAN+rVV10 put 28 of 38 like pairs (74%) in the measured order, where the mark was 75% and chance gives 50%. Those cases rest on seven slabs, and no other ligand or sort of surface was tested. With two or more ligands on the atom, one search alone can miss a far lower form. "], "members": [{"member": "GaF₃(01-12) at its fivefold site", "note": "[Ga with 3 Me₂amd] → [vacancy] + Ga(Me₂amd)₃. With 3 Me₂amd, the Ga atom has moved 2.2 Å from its site, and is already partly removed. By a learned potential, the surface with 3 Me₂amd on its Ga atom and 3 F fewer is metastable by about 3.5 eV. In r²SCAN+rVV10 the vacancy can heal by 1.1 eV.", "r²SCAN+rVV10": 5.01, "HSE06-D3(BJ)": 4.3, "rev-vdW-DF2": 4.07, "ωB97M-V": 5.06}, {"member": "GaF₃(01-12) at its sixfold site", "note": "[Ga with 3 Me₂amd] → [vacancy] + Ga(Me₂amd)₃. With 3 Me₂amd, the Ga atom has moved 2.9 Å from its site, and is already partly removed. By a learned potential, the surface with 3 Me₂amd on its Ga atom and 3 F fewer is metastable by about 1.5 eV. In r²SCAN+rVV10 the vacancy can heal by 1.0 eV.", "r²SCAN+rVV10": 5.34, "HSE06-D3(BJ)": 4.57, "rev-vdW-DF2": 4.25, "ωB97M-V": 5.33}, {"member": "HfF₄(-111)", "note": "[Hf with 3 Me₂amd] → [vacancy] + HfF(Me₂amd)₃. By a learned potential, the surface with 3 Me₂amd on its Hf atom and 3 F fewer is metastable by about 1.7 eV. This slab ends otherwise than ZrF₄'s of the same face, with two terminal F on the site for one, so their difference isn't the element's.", "r²SCAN+rVV10": 3.54, "HSE06-D3(BJ)": 3.38, "rev-vdW-DF2": 2.8, "RPBE": -0.34, "ωB97M-V": 3.55}, {"member": "HfF₄(100)", "note": "[Hf with 3 Me₂amd] → [vacancy] + HfF(Me₂amd)₃. By a learned potential, the surface with 3 Me₂amd on its Hf atom and 3 F fewer is metastable by about 0.7 eV.", "r²SCAN+rVV10": 4.34, "HSE06-D3(BJ)": 3.65, "ωB97M-V": 4.49}, {"member": "HfF₄(100) with one added HfF₄ unit", "note": "[Hf with 3 Me₂amd] → [vacancy] + HfF(Me₂amd)₃. It starts from a rebuilt surface, 0.09 eV below the prepared one in r²SCAN+rVV10, in which the Hf atom has 6 F as neighbours. HSE06-D3(BJ), rev-vdW-DF2 and above all RPBE put the prepared surface below the rebuilt one, which shifts their values wherever only one side is rebuilt. With 3 Me₂amd, the Hf atom has moved 2.3 Å from its place in the rebuilt surface, and is already partly removed.", "r²SCAN+rVV10": 3.83, "HSE06-D3(BJ)": 3.58, "rev-vdW-DF2": 3.03, "RPBE": 0.15, "ωB97M-V": 4.0}, {"member": "InF₃(01-12)", "note": "[In with 3 Me₂amd] → [vacancy] + In(Me₂amd)₃. With 3 Me₂amd, the In atom has moved 2.1 Å from its site, and is already partly removed. By a learned potential, the surface with 3 Me₂amd on its In atom and 3 F fewer is metastable by about 0.9 eV. Its own record lists a doubt.", "r²SCAN+rVV10": 3.61, "HSE06-D3(BJ)": 3.36, "rev-vdW-DF2": 2.96, "RPBE": -0.43, "ωB97M-V": 3.7}, {"member": "LaF₃(0001)", "note": "[La with 3 Me₂amd] → [vacancy] + La(Me₂amd)₃. With 3 Me₂amd, a ligand is mainly bonded to a neighbouring La atom. By a learned potential, the surface with 3 Me₂amd on its La atom and 3 F fewer is metastable by about 1.2 eV. Its own record lists a doubt.", "r²SCAN+rVV10": 4.22, "HSE06-D3(BJ)": 4.05, "rev-vdW-DF2": 3.32, "RPBE": -1.39, "ωB97M-V": 4.44}, {"member": "ScF₃(100) at its fivefold site", "note": "[Sc with 3 Me₂amd] → [vacancy] + Sc(Me₂amd)₃. With 3 Me₂amd, the Sc atom has moved 3.4 Å from its site, and is already partly removed. By a learned potential, the surface with 3 Me₂amd on its Sc atom and 3 F fewer is metastable by about 1.3 eV. In r²SCAN+rVV10 the vacancy can heal by 0.5 eV. Its own record lists a doubt.", "r²SCAN+rVV10": 4.18, "HSE06-D3(BJ)": 4.02, "rev-vdW-DF2": 3.6, "RPBE": 0.47, "ωB97M-V": 4.17}, {"member": "ScF₃(100) at its sixfold site", "note": "[Sc with 3 Me₂amd] → [vacancy] + Sc(Me₂amd)₃. With 3 Me₂amd, the Sc atom has moved 3.0 Å from its site, and is already partly removed. By a learned potential, the surface with 3 Me₂amd on its Sc atom and 3 F fewer is metastable by about 1.4 eV. Its own record lists a doubt.", "r²SCAN+rVV10": 3.58, "HSE06-D3(BJ)": 3.84, "rev-vdW-DF2": 3.23, "RPBE": 0.76, "ωB97M-V": 3.55}, {"member": "SnF₄(001)", "note": "[Sn with 3 Me₂amd] → [vacancy] + SnF(Me₂amd)₃. With 3 Me₂amd, the Sn atom has moved 3.1 Å from its site, and is already partly removed.", "r²SCAN+rVV10": 5.08, "HSE06-D3(BJ)": 4.62, "rev-vdW-DF2": 4.23, "RPBE": 0.98}, {"member": "YF₃(010)", "note": "[Y with 3 Me₂amd] → [vacancy] + Y(Me₂amd)₃. With 3 Me₂amd, the Y atom has moved 2.6 Å from its site, and is already partly removed. By a learned potential, the surface with 3 Me₂amd on its Y atom and 3 F fewer is metastable by about 1.6 eV.", "r²SCAN+rVV10": 3.61, "HSE06-D3(BJ)": 3.23, "RPBE": -0.95, "ωB97M-V": 3.74}, {"member": "amorphous AlF₃", "note": "[Al with 3 Me₂amd] → [vacancy] + Al(Me₂amd)₃. With 3 Me₂amd, the Al atom has moved 3.0 Å from its site, and is already partly removed. By a learned potential, the surface with 3 Me₂amd on its Al atom and 3 F fewer is metastable by about 1.2 eV. Its own record lists a doubt.", "r²SCAN+rVV10": 3.79, "HSE06-D3(BJ)": 3.57, "rev-vdW-DF2": 3.29, "RPBE": 0.54, "ωB97M-V": 3.97}, {"member": "amorphous AlOF", "note": "[Al with 3 Me₂amd] → [vacancy] + Al(Me₂amd)₃. It starts from a rebuilt surface, 0.21 eV below the prepared one in r²SCAN+rVV10, in which the Al atom has 4 F and 2 O as neighbours. An O and an F have also traded sites about 5 Å from that atom, which gives 0.05 eV of that gain. With 3 Me₂amd, 1 of the surface's own O has changed site. That state's energy includes this, on which the methods can differ much. With 3 Me₂amd, the Al atom has moved 5.3 Å from its place in the rebuilt surface, and is already partly removed. Around the vacancy, 1 of the surface's own O has changed site. That state's energy includes this, on which the methods can differ much. By a learned potential, the surface with 3 Me₂amd on its Al atom and 3 F fewer is metastable by about 1.3 eV. In r²SCAN+rVV10 the vacancy can heal by 0.8 eV. Its own record lists a doubt.", "r²SCAN+rVV10": 4.0, "HSE06-D3(BJ)": 3.76, "rev-vdW-DF2": 3.11, "ωB97M-V": 4.07}, {"member": "amorphous Al₂O₃ with 7.2 F per nm²", "note": "[Al with 3 Me₂amd] → [vacancy] + Al(Me₂amd)₃. With 3 Me₂amd, the Al atom has moved 2.4 Å from its site, and is already partly removed. The whole face can rebuild to a lower form. Its own record lists a doubt.", "r²SCAN+rVV10": 3.09, "HSE06-D3(BJ)": 3.19, "rev-vdW-DF2": 2.63, "RPBE": -0.2, "ωB97M-V": 3.2}, {"member": "amorphous GaF₃", "note": "[Ga with 3 Me₂amd] → [vacancy] + Ga(Me₂amd)₃. With 3 Me₂amd, the Ga atom has moved 3.9 Å from its site, and is already partly removed. By a learned potential, the surface with 3 Me₂amd on its Ga atom and 3 F fewer is metastable by about 0.8 eV. In r²SCAN+rVV10 the vacancy can heal by 0.1 eV. Its own record lists a doubt.", "r²SCAN+rVV10": 4.01, "HSE06-D3(BJ)": 3.63, "rev-vdW-DF2": 3.61, "RPBE": 1.02, "ωB97M-V": 4.15}, {"member": "amorphous HfF₄", "note": "[Hf with 3 Me₂amd] → [vacancy] + HfF(Me₂amd)₃. With 3 Me₂amd, the Hf atom has moved 3.3 Å from its site, and is already partly removed. By a learned potential, the surface with 3 Me₂amd on its Hf atom and 3 F fewer is metastable by about 0.9 eV. Its own record lists a doubt.", "r²SCAN+rVV10": 3.05, "HSE06-D3(BJ)": 2.9, "rev-vdW-DF2": 2.41, "ωB97M-V": 3.18}, {"member": "amorphous HfO₂ with 6.7 F per nm²", "note": "[Hf with 3 Me₂amd] → [vacancy] + HfF(Me₂amd)₃. It starts from a rebuilt surface, 0.21 eV below the prepared one in r²SCAN+rVV10, in which the Hf atom has 5 F and 1 O as neighbours. An O and an F beside that atom have traded sites. With 3 Me₂amd, 1 of the surface's own O has changed site. That state's energy includes this, on which the methods can differ much. Around the vacancy, 1 of the surface's own O has changed site. That state's energy includes this, on which the methods can differ much. The whole face can rebuild to a lower form. Its own record lists a doubt.", "r²SCAN+rVV10": 5.08, "HSE06-D3(BJ)": 5.13, "rev-vdW-DF2": 4.11, "RPBE": 0.41, "ωB97M-V": 5.38}, {"member": "fluorinated anatase TiO₂(101), with 10.3 F per nm²", "note": "[Ti with 3 Me₂amd] → [vacancy] + TiF(Me₂amd)₃. With 3 Me₂amd, 1 of the surface's own O has changed site. That state's energy includes this, on which the methods can differ much. With 3 Me₂amd, the Ti atom has moved 4.1 Å from its site, and is already partly removed. Around the vacancy, 1 of the surface's own O has changed site. That state's energy includes this, on which the methods can differ much. By a learned potential, the surface with 3 Me₂amd on its Ti atom and 3 F fewer is metastable by about 0.5 eV. Its own record lists a doubt.", "r²SCAN+rVV10": 3.33, "HSE06-D3(BJ)": 3.57, "rev-vdW-DF2": 2.76, "RPBE": -0.37, "ωB97M-V": 3.47}, {"member": "fluorinated bixbyite In₂O₃(111), with 3.4 F per nm²", "note": "[In with 3 Me₂amd] → [vacancy] + In(Me₂amd)₃. With 3 Me₂amd, the In atom has moved 6.2 Å from its site, and is already partly removed. By a learned potential, the surface with 3 Me₂amd on its In atom and 3 F fewer is metastable by about 2.4 eV.", "r²SCAN+rVV10": 3.57, "HSE06-D3(BJ)": 3.48, "rev-vdW-DF2": 2.75, "RPBE": -1.17, "ωB97M-V": 3.83}, {"member": "fluorinated monoclinic HfO₂(-111), with 18.3 F per nm²", "note": "[Hf with 3 Me₂amd] → [vacancy] + HfF(Me₂amd)₃. It starts from a rebuilt surface, 1.19 eV below the prepared one in r²SCAN+rVV10, in which the Hf atom has already come out onto the surface, 6.3 Å from its site, and has 6 F as neighbours. An O and an F have also traded sites 8 Å from that atom, which gives 0.2 eV of that gain. With 3 Me₂amd, 1 of the surface's own O has changed site. That state's energy includes this, on which the methods can differ much. The whole face can rebuild to a lower form. Its own record lists a doubt.", "r²SCAN+rVV10": 4.06, "HSE06-D3(BJ)": 3.97, "rev-vdW-DF2": 3.1, "RPBE": -0.55, "ωB97M-V": 4.3}, {"member": "fluorinated monoclinic ZrO₂(-111), with 18.0 F per nm²", "note": "[Zr with 3 Me₂amd] → [vacancy] + ZrF(Me₂amd)₃. It starts from a rebuilt surface, 0.85 eV below the prepared one in r²SCAN+rVV10, in which the Zr atom has already come out onto the surface, 6.4 Å from its site, and has 6 F as neighbours. An O and an F have also traded sites 8 Å from that atom, which gives 0.2 eV of that gain. With 3 Me₂amd, 1 of the surface's own O has changed site. That state's energy includes this, on which the methods can differ much. The whole face can rebuild to a lower form. Its own record lists a doubt.", "r²SCAN+rVV10": 3.95, "HSE06-D3(BJ)": 4.02, "rev-vdW-DF2": 3.13, "RPBE": -0.46, "ωB97M-V": 4.23}, {"member": "fluorinated rutile SnO₂(110), with 9.3 F per nm²", "note": "[Sn with 3 Me₂amd] → [vacancy] + SnF(Me₂amd)₃. With 3 Me₂amd, 2 of the surface's own O have changed site. That state's energy includes this, on which the methods can differ much. With 3 Me₂amd, the Sn atom has moved 4.2 Å from its site, and is already partly removed. By a learned potential, the surface with 3 Me₂amd on its Sn atom and 3 F fewer is metastable by about 1.9 eV. Its own record lists a doubt.", "r²SCAN+rVV10": 4.48, "HSE06-D3(BJ)": 4.46, "rev-vdW-DF2": 3.65, "RPBE": 0.22}, {"member": "fluorinated α-Al₂O₃(0001), with 10.2 F per nm²", "note": "[Al with 3 Me₂amd] → [vacancy] + Al(Me₂amd)₃. It starts from a rebuilt surface, 0.97 eV below the prepared one in r²SCAN+rVV10, in which the Al atom has moved 5.5 Å and has 3 F and 3 O as neighbours. By a learned potential, the surface with 3 Me₂amd on its Al atom and 3 F fewer is metastable by about 0.5 eV. Its own record lists a doubt.", "r²SCAN+rVV10": 5.41, "HSE06-D3(BJ)": 5.46, "rev-vdW-DF2": 4.73, "RPBE": 1.14, "ωB97M-V": 5.64}, {"member": "fluorinated α-Al₂O₃(0001), with 15.3 F per nm²", "note": "[Al with 3 Me₂amd] → [vacancy] + Al(Me₂amd)₃. With 3 Me₂amd, the Al atom has moved 5.2 Å from its site, and is already partly removed. Its own record lists a doubt.", "r²SCAN+rVV10": 1.36, "HSE06-D3(BJ)": 1.35, "rev-vdW-DF2": 1.05, "ωB97M-V": 1.59}, {"member": "fluorinated β-Ga₂O₃(010), with 11.6 F per nm²", "note": "[Ga with 3 Me₂amd] → [vacancy] + Ga(Me₂amd)₃. On the surface GaC₁₂H₂₇N₆ is held as a cation, with a Bader charge of +0.5. With 3 Me₂amd, the Ga atom has moved 3.4 Å from its site, and is already partly removed. By a learned potential, the surface with 3 Me₂amd on its Ga atom and 3 F fewer is metastable by about 1.1 eV. In r²SCAN+rVV10 the vacancy can heal by 1.2 eV. The whole face can rebuild to a lower form. Its own record lists a doubt.", "r²SCAN+rVV10": 5.47, "HSE06-D3(BJ)": 5.3, "rev-vdW-DF2": 4.82, "RPBE": 1.74, "ωB97M-V": 5.71}, {"member": "α-AlF₃(01-12) at its fivefold site", "note": "[Al with 3 Me₂amd] → [vacancy] + Al(Me₂amd)₃. With 3 Me₂amd, the Al atom has moved 2.1 Å from its site, and is already partly removed. By a learned potential, the surface with 3 Me₂amd on its Al atom and 3 F fewer is metastable by about 2.3 eV. In r²SCAN+rVV10 the vacancy can heal by 0.7 eV.", "r²SCAN+rVV10": 4.76, "HSE06-D3(BJ)": 4.09, "rev-vdW-DF2": 3.85, "RPBE": -0.11, "ωB97M-V": 4.81}, {"member": "α-AlF₃(01-12) at its sixfold site", "note": "[Al with 3 Me₂amd] → [vacancy] + Al(Me₂amd)₃. By a learned potential, the surface with 3 Me₂amd on its Al atom and 3 F fewer is metastable by about 1.4 eV. In r²SCAN+rVV10 the vacancy can heal by 0.8 eV.", "r²SCAN+rVV10": 4.76, "HSE06-D3(BJ)": 4.16, "rev-vdW-DF2": 3.76, "ωB97M-V": 4.81}, {"member": "α-AlF₃(01-12) with one added AlF₃ unit", "note": "[Al with 3 Me₂amd] → [vacancy] + Al(Me₂amd)₃. With 3 Me₂amd, the Al atom has moved 2.1 Å from its site. By a learned potential, the surface with 3 Me₂amd on its Al atom and 3 F fewer is metastable by about 1.5 eV.", "r²SCAN+rVV10": 3.57, "HSE06-D3(BJ)": 3.11, "rev-vdW-DF2": 2.84, "ωB97M-V": 3.68}, {"member": "α-AlF₃(11-20)", "note": "[Al with 3 Me₂amd] → [vacancy] + Al(Me₂amd)₃. By a learned potential, the surface with 3 Me₂amd on its Al atom and 3 F fewer is metastable by about 1.8 eV. In r²SCAN+rVV10 the vacancy can heal by 0.9 eV.", "r²SCAN+rVV10": 4.97, "HSE06-D3(BJ)": 4.27, "rev-vdW-DF2": 3.85, "RPBE": -0.61, "ωB97M-V": 5.03}, {"member": "β-ZrF₄(-111)", "note": "[Zr with 3 Me₂amd] → [vacancy] + ZrF(Me₂amd)₃. With 3 Me₂amd, the Zr atom has moved 3.2 Å from its site, and is already partly removed.", "r²SCAN+rVV10": 3.84, "HSE06-D3(BJ)": 3.42, "rev-vdW-DF2": 3.01, "ωB97M-V": 3.89}, {"member": "β-ZrF₄(100)", "note": "[Zr with 3 Me₂amd] → [vacancy] + ZrF(Me₂amd)₃. By a learned potential, the surface with 3 Me₂amd on its Zr atom and 3 F fewer is metastable by about 0.3 eV.", "r²SCAN+rVV10": 4.09, "HSE06-D3(BJ)": 3.48, "ωB97M-V": 4.15}, {"member": "β-ZrF₄(100) with one added ZrF₄ unit", "note": "[Zr with 3 Me₂amd] → [vacancy] + ZrF(Me₂amd)₃. It starts from a rebuilt surface, 0.06 eV below the prepared one in r²SCAN+rVV10, in which the Zr atom has 6 F as neighbours. HSE06-D3(BJ), rev-vdW-DF2 and above all RPBE put the prepared surface below the rebuilt one, which shifts their values wherever only one side is rebuilt. With 3 Me₂amd, the Zr atom has moved 2.3 Å from its place in the rebuilt surface, and is already partly removed.", "r²SCAN+rVV10": 3.73, "HSE06-D3(BJ)": 3.52, "rev-vdW-DF2": 2.99, "RPBE": 0.14, "ωB97M-V": 3.84}]}, {"quantity": "the energy of the whole removal from this site, in eV", "methods_and_checks": ["A model of a step in thermal atomic layer etching. Materials and reagents are varied systematically, so this pair needn't be a known or workable etch. Each value is the energy of its equation's right side less the left, so a large positive one is a very unfavourable step. What isn't in square brackets is a gas. Each gas is the one written molecule, though some would condense or form dimers, as those of Al and Ga do strongly. Plane-wave PAW DFT, with no zero-point terms. Learned potentials proposed the structures, r²SCAN+rVV10 converged them, and any other method is a single point on those. RPBE has no dispersion term, so can put a state that dispersion binds, as it does a large adsorbed molecule, far too high. This sort missed our check against the temperatures at which chlorosilanes and TiCl₄ begin to etch fluoride powders, which tests only an order. Over 17 cases, the energy of an atom's whole removal from one flat face in r²SCAN+rVV10 put 28 of 38 like pairs (74%) in the measured order, where the mark was 75% and chance gives 50%. Those cases rest on seven slabs, and no other ligand or sort of surface was tested. With two or more ligands on the atom, one search alone can miss a far lower form. "], "members": [{"member": "GaF₃(01-12) at its fivefold site", "note": "[surface] + 3 H(Me₂amd) → [vacancy] + Ga(Me₂amd)₃ + 3 HF. In r²SCAN+rVV10 the vacancy can heal by 1.1 eV.", "r²SCAN+rVV10": 4.83, "HSE06-D3(BJ)": 4.19, "rev-vdW-DF2": 3.84, "RPBE": 3.1, "ωB97M-V": 4.66}, {"member": "GaF₃(01-12) at its sixfold site", "note": "[surface] + 3 H(Me₂amd) → [vacancy] + Ga(Me₂amd)₃ + 3 HF. In r²SCAN+rVV10 the vacancy can heal by 1.0 eV.", "r²SCAN+rVV10": 4.74, "HSE06-D3(BJ)": 4.07, "rev-vdW-DF2": 3.73, "RPBE": 2.88, "ωB97M-V": 4.5}, {"member": "HfF₄(-111)", "note": "[surface] + 3 H(Me₂amd) → [vacancy] + HfF(Me₂amd)₃ + 3 HF. This slab ends otherwise than ZrF₄'s of the same face, with two terminal F on the site for one, so their difference isn't the element's.", "r²SCAN+rVV10": 4.2, "HSE06-D3(BJ)": 3.92, "rev-vdW-DF2": 3.66, "RPBE": 3.55, "ωB97M-V": 4.04}, {"member": "HfF₄(100)", "note": "[surface] + 3 H(Me₂amd) → [vacancy] + HfF(Me₂amd)₃ + 3 HF.", "r²SCAN+rVV10": 4.89, "HSE06-D3(BJ)": 4.35, "rev-vdW-DF2": 4.01, "RPBE": 3.19, "ωB97M-V": 4.77}, {"member": "HfF₄(100) with one added HfF₄ unit", "note": "[surface] + 3 H(Me₂amd) → [vacancy] + HfF(Me₂amd)₃ + 3 HF. It starts from a rebuilt surface, 0.09 eV below the prepared one in r²SCAN+rVV10, in which the Hf atom has 6 F as neighbours. HSE06-D3(BJ), rev-vdW-DF2 and above all RPBE put the prepared surface below the rebuilt one, which shifts their values wherever only one side is rebuilt.", "r²SCAN+rVV10": 3.45, "HSE06-D3(BJ)": 2.73, "rev-vdW-DF2": 2.58, "ωB97M-V": 3.35}, {"member": "InF₃(01-12)", "note": "[surface] + 3 H(Me₂amd) → [vacancy] + In(Me₂amd)₃ + 3 HF. Its own record lists a doubt.", "r²SCAN+rVV10": 4.25, "HSE06-D3(BJ)": 3.69, "rev-vdW-DF2": 3.36, "RPBE": 2.7, "ωB97M-V": 4.08}, {"member": "LaF₃(0001)", "note": "[surface] + 3 H(Me₂amd) → [vacancy] + La(Me₂amd)₃ + 3 HF. Its own record lists a doubt.", "r²SCAN+rVV10": 8.1, "HSE06-D3(BJ)": 7.39, "rev-vdW-DF2": 7.16, "RPBE": 5.39, "ωB97M-V": 8.17}, {"member": "ScF₃(100) at its fivefold site", "note": "[surface] + 3 H(Me₂amd) → [vacancy] + Sc(Me₂amd)₃ + 3 HF. In r²SCAN+rVV10 the vacancy can heal by 0.5 eV. Its own record lists a doubt.", "r²SCAN+rVV10": 6.12, "HSE06-D3(BJ)": 6.4, "rev-vdW-DF2": 5.95, "RPBE": 6.4, "ωB97M-V": 6.06}, {"member": "ScF₃(100) at its sixfold site", "note": "[surface] + 3 H(Me₂amd) → [vacancy] + Sc(Me₂amd)₃ + 3 HF. Its own record lists a doubt.", "r²SCAN+rVV10": 5.65, "HSE06-D3(BJ)": 5.95, "rev-vdW-DF2": 5.51, "RPBE": 6.02, "ωB97M-V": 5.56}, {"member": "SnF₄(001)", "note": "[surface] + 3 H(Me₂amd) → [vacancy] + SnF(Me₂amd)₃ + 3 HF.", "r²SCAN+rVV10": 4.52, "HSE06-D3(BJ)": 3.87, "rev-vdW-DF2": 3.25, "RPBE": 2.37, "ωB97M-V": 4.22}, {"member": "YF₃(010)", "note": "[surface] + 3 H(Me₂amd) → [vacancy] + Y(Me₂amd)₃ + 3 HF.", "r²SCAN+rVV10": 7.62, "HSE06-D3(BJ)": 6.84, "rev-vdW-DF2": 6.73, "RPBE": 5.22, "ωB97M-V": 7.62}, {"member": "amorphous AlF₃", "note": "[surface] + 3 H(Me₂amd) → [vacancy] + Al(Me₂amd)₃ + 3 HF. Its own record lists a doubt.", "r²SCAN+rVV10": 5.33, "HSE06-D3(BJ)": 4.66, "rev-vdW-DF2": 4.61, "RPBE": 3.98, "ωB97M-V": 5.14}, {"member": "amorphous AlOF", "note": "[surface] + 3 H(Me₂amd) → [vacancy] + Al(Me₂amd)₃ + 3 HF. It starts from a rebuilt surface, 0.21 eV below the prepared one in r²SCAN+rVV10, in which the Al atom has 4 F and 2 O as neighbours. An O and an F have also traded sites about 5 Å from that atom, which gives 0.05 eV of that gain. Around the vacancy, 1 of the surface's own O has changed site. That state's energy includes this, on which the methods can differ much. In r²SCAN+rVV10 the vacancy can heal by 0.8 eV. Its own record lists a doubt.", "r²SCAN+rVV10": 6.5, "HSE06-D3(BJ)": 5.97, "rev-vdW-DF2": 5.51, "RPBE": 4.35, "ωB97M-V": 6.35}, {"member": "amorphous Al₂O₃ with 7.2 F per nm²", "note": "[surface] + 3 H(Me₂amd) → [vacancy] + Al(Me₂amd)₃ + 3 HF. The whole face can rebuild to a lower form. Its own record lists a doubt.", "r²SCAN+rVV10": 4.26, "HSE06-D3(BJ)": 3.94, "rev-vdW-DF2": 3.69, "RPBE": 3.3, "ωB97M-V": 4.1}, {"member": "amorphous GaF₃", "note": "[surface] + 3 H(Me₂amd) → [vacancy] + Ga(Me₂amd)₃ + 3 HF. In r²SCAN+rVV10 the vacancy can heal by 0.1 eV. Its own record lists a doubt.", "r²SCAN+rVV10": 3.17, "HSE06-D3(BJ)": 2.74, "RPBE": 2.51, "ωB97M-V": 3.09}, {"member": "amorphous HfF₄", "note": "[surface] + 3 H(Me₂amd) → [vacancy] + HfF(Me₂amd)₃ + 3 HF. Its own record lists a doubt.", "r²SCAN+rVV10": 4.24, "HSE06-D3(BJ)": 3.85, "rev-vdW-DF2": 3.54, "RPBE": 3.1, "ωB97M-V": 4.14}, {"member": "amorphous HfO₂ with 6.7 F per nm²", "note": "[surface] + 3 H(Me₂amd) → [vacancy] + HfF(Me₂amd)₃ + 3 HF. It starts from a rebuilt surface, 0.21 eV below the prepared one in r²SCAN+rVV10, in which the Hf atom has 5 F and 1 O as neighbours. An O and an F beside that atom have traded sites. Around the vacancy, 1 of the surface's own O has changed site. That state's energy includes this, on which the methods can differ much. The whole face can rebuild to a lower form. Its own record lists a doubt.", "r²SCAN+rVV10": 5.77, "HSE06-D3(BJ)": 5.39, "rev-vdW-DF2": 4.95, "RPBE": 4.36, "ωB97M-V": 5.75}, {"member": "fluorinated anatase TiO₂(101), with 10.3 F per nm²", "note": "[surface] + 3 H(Me₂amd) → [vacancy] + TiF(Me₂amd)₃ + 3 HF. Around the vacancy, 1 of the surface's own O has changed site. That state's energy includes this, on which the methods can differ much. Its own record lists a doubt.", "r²SCAN+rVV10": 5.33, "HSE06-D3(BJ)": 5.27, "rev-vdW-DF2": 4.63, "RPBE": 4.24, "ωB97M-V": 5.24}, {"member": "fluorinated bixbyite In₂O₃(111), with 3.4 F per nm²", "note": "[surface] + 3 H(Me₂amd) → [vacancy] + In(Me₂amd)₃ + 3 HF.", "r²SCAN+rVV10": 6.04, "HSE06-D3(BJ)": 5.45, "rev-vdW-DF2": 5.06, "RPBE": 4.09, "ωB97M-V": 6.08}, {"member": "fluorinated monoclinic HfO₂(-111), with 18.3 F per nm²", "note": "[surface] + 3 H(Me₂amd) → [vacancy] + HfF(Me₂amd)₃ + 3 HF. It starts from a rebuilt surface, 1.19 eV below the prepared one in r²SCAN+rVV10, in which the Hf atom has already come out onto the surface, 6.3 Å from its site, and has 6 F as neighbours. An O and an F have also traded sites 8 Å from that atom, which gives 0.2 eV of that gain. The whole face can rebuild to a lower form. Its own record lists a doubt.", "r²SCAN+rVV10": 4.02, "HSE06-D3(BJ)": 3.71, "rev-vdW-DF2": 3.5, "RPBE": 3.41, "ωB97M-V": 3.95}, {"member": "fluorinated monoclinic ZrO₂(-111), with 18.0 F per nm²", "note": "[surface] + 3 H(Me₂amd) → [vacancy] + ZrF(Me₂amd)₃ + 3 HF. It starts from a rebuilt surface, 0.85 eV below the prepared one in r²SCAN+rVV10, in which the Zr atom has already come out onto the surface, 6.4 Å from its site, and has 6 F as neighbours. An O and an F have also traded sites 8 Å from that atom, which gives 0.2 eV of that gain. The whole face can rebuild to a lower form. Its own record lists a doubt.", "r²SCAN+rVV10": 4.07, "HSE06-D3(BJ)": 3.76, "rev-vdW-DF2": 3.58, "RPBE": 3.5, "ωB97M-V": 4.0}, {"member": "fluorinated rutile SnO₂(110), with 9.3 F per nm²", "note": "[surface] + 3 H(Me₂amd) → [vacancy] + SnF(Me₂amd)₃ + 3 HF. Its own record lists a doubt.", "r²SCAN+rVV10": 5.91, "HSE06-D3(BJ)": 5.56, "rev-vdW-DF2": 4.66, "RPBE": 3.57, "ωB97M-V": 5.91}, {"member": "fluorinated α-Al₂O₃(0001), with 10.2 F per nm²", "note": "[surface] + 3 H(Me₂amd) → [vacancy] + Al(Me₂amd)₃ + 3 HF. It starts from a rebuilt surface, 0.97 eV below the prepared one in r²SCAN+rVV10, in which the Al atom has moved 5.5 Å and has 3 F and 3 O as neighbours. Its own record lists a doubt.", "r²SCAN+rVV10": 5.39, "HSE06-D3(BJ)": 5.02, "rev-vdW-DF2": 4.81, "RPBE": 4.41, "ωB97M-V": 5.24}, {"member": "fluorinated α-Al₂O₃(0001), with 15.3 F per nm²", "note": "[surface] + 3 H(Me₂amd) → [vacancy] + Al(Me₂amd)₃ + 3 HF. Its own record lists a doubt.", "r²SCAN+rVV10": 5.79, "HSE06-D3(BJ)": 5.33, "rev-vdW-DF2": 4.93, "RPBE": 4.0, "ωB97M-V": 5.61}, {"member": "fluorinated β-Ga₂O₃(010), with 11.6 F per nm²", "note": "[surface] + 3 H(Me₂amd) → [vacancy] + Ga(Me₂amd)₃ + 3 HF. In r²SCAN+rVV10 the vacancy can heal by 1.2 eV. The whole face can rebuild to a lower form. Its own record lists a doubt.", "r²SCAN+rVV10": 5.04, "HSE06-D3(BJ)": 4.31, "rev-vdW-DF2": 4.09, "RPBE": 3.03, "ωB97M-V": 5.01}, {"member": "α-AlF₃(01-12) at its fivefold site", "note": "[surface] + 3 H(Me₂amd) → [vacancy] + Al(Me₂amd)₃ + 3 HF. In r²SCAN+rVV10 the vacancy can heal by 0.7 eV.", "r²SCAN+rVV10": 6.63, "HSE06-D3(BJ)": 5.96, "rev-vdW-DF2": 5.68, "RPBE": 4.79, "ωB97M-V": 6.41}, {"member": "α-AlF₃(01-12) at its sixfold site", "note": "[surface] + 3 H(Me₂amd) → [vacancy] + Al(Me₂amd)₃ + 3 HF. In r²SCAN+rVV10 the vacancy can heal by 0.8 eV.", "r²SCAN+rVV10": 6.7, "HSE06-D3(BJ)": 6.03, "rev-vdW-DF2": 5.74, "RPBE": 4.87, "ωB97M-V": 6.47}, {"member": "α-AlF₃(01-12) with one added AlF₃ unit", "note": "[surface] + 3 H(Me₂amd) → [vacancy] + Al(Me₂amd)₃ + 3 HF.", "r²SCAN+rVV10": 4.45, "HSE06-D3(BJ)": 3.92, "rev-vdW-DF2": 3.78, "RPBE": 3.37, "ωB97M-V": 4.26}, {"member": "α-AlF₃(11-20)", "note": "[surface] + 3 H(Me₂amd) → [vacancy] + Al(Me₂amd)₃ + 3 HF. In r²SCAN+rVV10 the vacancy can heal by 0.9 eV.", "r²SCAN+rVV10": 5.22, "HSE06-D3(BJ)": 4.64, "rev-vdW-DF2": 4.45, "RPBE": 3.79, "ωB97M-V": 5.0}, {"member": "β-ZrF₄(-111)", "note": "[surface] + 3 H(Me₂amd) → [vacancy] + ZrF(Me₂amd)₃ + 3 HF.", "r²SCAN+rVV10": 4.16, "HSE06-D3(BJ)": 3.72, "rev-vdW-DF2": 3.5, "RPBE": 3.13, "ωB97M-V": 4.04}, {"member": "β-ZrF₄(100)", "note": "[surface] + 3 H(Me₂amd) → [vacancy] + ZrF(Me₂amd)₃ + 3 HF.", "r²SCAN+rVV10": 4.86, "HSE06-D3(BJ)": 4.4, "rev-vdW-DF2": 4.05, "RPBE": 3.26, "ωB97M-V": 4.79}, {"member": "β-ZrF₄(100) with one added ZrF₄ unit", "note": "[surface] + 3 H(Me₂amd) → [vacancy] + ZrF(Me₂amd)₃ + 3 HF. It starts from a rebuilt surface, 0.06 eV below the prepared one in r²SCAN+rVV10, in which the Zr atom has 6 F as neighbours. HSE06-D3(BJ), rev-vdW-DF2 and above all RPBE put the prepared surface below the rebuilt one, which shifts their values wherever only one side is rebuilt.", "r²SCAN+rVV10": 3.51, "HSE06-D3(BJ)": 2.84, "rev-vdW-DF2": 2.69, "ωB97M-V": 3.41}]}, {"quantity": "the energy of the whole removal from the bulk crystal, in eV", "methods_and_checks": ["A model of a step in thermal atomic layer etching. Materials and reagents are varied systematically, so this pair needn't be a known or workable etch. Each value is the energy of its equation's right side less the left, so a large positive one is a very unfavourable step. What isn't in square brackets is a gas. Each gas is the one written molecule, though some would condense or form dimers, as those of Al and Ga do strongly. Plane-wave PAW DFT, with no zero-point terms. Learned potentials proposed the structures, r²SCAN+rVV10 converged them, and any other method is a single point on those. RPBE has no dispersion term, so can put a state that dispersion binds, as it does a large adsorbed molecule, far too high. This sort missed our check against the temperatures at which chlorosilanes and TiCl₄ begin to etch fluoride powders, which tests only an order. Over 17 cases, the energy of an atom's whole removal from one flat face in r²SCAN+rVV10 put 28 of 38 like pairs (74%) in the measured order, where the mark was 75% and chance gives 50%. Those cases rest on seven slabs, and no other ligand or sort of surface was tested. With two or more ligands on the atom, one search alone can miss a far lower form. "], "members": [{"member": "GaF₃(01-12) at its fivefold site", "note": "[Ga's share of the crystal] + 3 H(Me₂amd) → Ga(Me₂amd)₃ + 3 HF. It doesn't depend on the face.", "r²SCAN+rVV10": 3.0, "HSE06-D3(BJ)": 2.49, "rev-vdW-DF2": 2.32, "RPBE": 1.96}, {"member": "GaF₃(01-12) at its sixfold site", "note": "[Ga's share of the crystal] + 3 H(Me₂amd) → Ga(Me₂amd)₃ + 3 HF. It doesn't depend on the face.", "r²SCAN+rVV10": 3.0, "HSE06-D3(BJ)": 2.49, "rev-vdW-DF2": 2.32, "RPBE": 1.96}, {"member": "HfF₄(-111)", "note": "[Hf's share of the crystal] + 3 H(Me₂amd) → HfF(Me₂amd)₃ + 3 HF. It doesn't depend on the face.", "r²SCAN+rVV10": 3.97, "HSE06-D3(BJ)": 3.51, "rev-vdW-DF2": 3.29, "RPBE": 2.87, "ωB97M-V": 3.86}, {"member": "HfF₄(100)", "note": "[Hf's share of the crystal] + 3 H(Me₂amd) → HfF(Me₂amd)₃ + 3 HF. It doesn't depend on the face.", "r²SCAN+rVV10": 3.97, "HSE06-D3(BJ)": 3.51, "rev-vdW-DF2": 3.29, "RPBE": 2.87, "ωB97M-V": 3.86}, {"member": "HfF₄(100) with one added HfF₄ unit", "note": "[Hf's share of the crystal] + 3 H(Me₂amd) → HfF(Me₂amd)₃ + 3 HF. It doesn't depend on the face.", "r²SCAN+rVV10": 3.97, "HSE06-D3(BJ)": 3.51, "rev-vdW-DF2": 3.29, "RPBE": 2.87, "ωB97M-V": 3.86}, {"member": "InF₃(01-12)", "note": "[In's share of the crystal] + 3 H(Me₂amd) → In(Me₂amd)₃ + 3 HF. It doesn't depend on the face. Its own record lists a doubt.", "r²SCAN+rVV10": 3.06, "HSE06-D3(BJ)": 2.61, "rev-vdW-DF2": 2.45, "RPBE": 2.15, "ωB97M-V": 2.91}, {"member": "LaF₃(0001)", "note": "[La's share of the crystal] + 3 H(Me₂amd) → La(Me₂amd)₃ + 3 HF. It doesn't depend on the face. Its own record lists a doubt.", "r²SCAN+rVV10": 6.36, "HSE06-D3(BJ)": 5.92, "rev-vdW-DF2": 5.77, "RPBE": 4.72, "ωB97M-V": 6.4}, {"member": "ScF₃(100) at its fivefold site", "note": "[Sc's share of the crystal] + 3 H(Me₂amd) → Sc(Me₂amd)₃ + 3 HF. It doesn't depend on the face. Its own record lists a doubt.", "r²SCAN+rVV10": 4.84, "HSE06-D3(BJ)": 4.57, "rev-vdW-DF2": 4.44, "RPBE": 4.31, "ωB97M-V": 4.76}, {"member": "ScF₃(100) at its sixfold site", "note": "[Sc's share of the crystal] + 3 H(Me₂amd) → Sc(Me₂amd)₃ + 3 HF. It doesn't depend on the face. Its own record lists a doubt.", "r²SCAN+rVV10": 4.84, "HSE06-D3(BJ)": 4.57, "rev-vdW-DF2": 4.44, "RPBE": 4.31, "ωB97M-V": 4.76}, {"member": "SnF₄(001)", "note": "[Sn's share of the crystal] + 3 H(Me₂amd) → SnF(Me₂amd)₃ + 3 HF. It doesn't depend on the face.", "r²SCAN+rVV10": 2.09, "HSE06-D3(BJ)": 1.57, "rev-vdW-DF2": 1.44, "RPBE": 1.19, "ωB97M-V": 1.89}, {"member": "YF₃(010)", "note": "[Y's share of the crystal] + 3 H(Me₂amd) → Y(Me₂amd)₃ + 3 HF. It doesn't depend on the face.", "r²SCAN+rVV10": 5.87, "HSE06-D3(BJ)": 5.37, "rev-vdW-DF2": 5.25, "RPBE": 4.33, "ωB97M-V": 5.78}, {"member": "α-AlF₃(01-12) at its fivefold site", "note": "[Al's share of the crystal] + 3 H(Me₂amd) → Al(Me₂amd)₃ + 3 HF. It doesn't depend on the face.", "r²SCAN+rVV10": 4.37, "HSE06-D3(BJ)": 3.87, "rev-vdW-DF2": 3.76, "RPBE": 3.36, "ωB97M-V": 4.2}, {"member": "α-AlF₃(01-12) at its sixfold site", "note": "[Al's share of the crystal] + 3 H(Me₂amd) → Al(Me₂amd)₃ + 3 HF. It doesn't depend on the face.", "r²SCAN+rVV10": 4.37, "HSE06-D3(BJ)": 3.87, "rev-vdW-DF2": 3.76, "RPBE": 3.36, "ωB97M-V": 4.2}, {"member": "α-AlF₃(01-12) with one added AlF₃ unit", "note": "[Al's share of the crystal] + 3 H(Me₂amd) → Al(Me₂amd)₃ + 3 HF. It doesn't depend on the face.", "r²SCAN+rVV10": 4.37, "HSE06-D3(BJ)": 3.87, "rev-vdW-DF2": 3.76, "RPBE": 3.36, "ωB97M-V": 4.2}, {"member": "α-AlF₃(11-20)", "note": "[Al's share of the crystal] + 3 H(Me₂amd) → Al(Me₂amd)₃ + 3 HF. It doesn't depend on the face.", "r²SCAN+rVV10": 4.37, "HSE06-D3(BJ)": 3.87, "rev-vdW-DF2": 3.76, "RPBE": 3.36, "ωB97M-V": 4.2}, {"member": "β-ZrF₄(-111)", "note": "[Zr's share of the crystal] + 3 H(Me₂amd) → ZrF(Me₂amd)₃ + 3 HF. It doesn't depend on the face.", "r²SCAN+rVV10": 4.0, "HSE06-D3(BJ)": 3.59, "rev-vdW-DF2": 3.37, "RPBE": 2.98, "ωB97M-V": 3.92}, {"member": "β-ZrF₄(100)", "note": "[Zr's share of the crystal] + 3 H(Me₂amd) → ZrF(Me₂amd)₃ + 3 HF. It doesn't depend on the face.", "r²SCAN+rVV10": 4.0, "HSE06-D3(BJ)": 3.59, "rev-vdW-DF2": 3.37, "RPBE": 2.98, "ωB97M-V": 3.92}, {"member": "β-ZrF₄(100) with one added ZrF₄ unit", "note": "[Zr's share of the crystal] + 3 H(Me₂amd) → ZrF(Me₂amd)₃ + 3 HF. It doesn't depend on the face.", "r²SCAN+rVV10": 4.0, "HSE06-D3(BJ)": 3.59, "rev-vdW-DF2": 3.37, "RPBE": 2.98, "ωB97M-V": 3.92}]}]}